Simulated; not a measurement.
{"material": "amorphous Al₈₂Zr₁₃Ta₅ oxide", "nominal_atomic_percent": {"Al": 31.36, "O": 61.76, "Ta": 1.91, "Zr": 4.97}, "how_its_cells_were_made": "The learned potential PET-MAD-S 1.6 cooled 6 melts of about 102 atoms (starting temperature 2900 to 3400 K) at 64 to 74 K/ps, with its pressure corrected to DFT's, to 45% of their starting temperature, and then to 300 K in a few ps. VASP, in r²SCAN+rVV10 without spin, then relaxed each glass's atoms and volume at 0 K. Springs kept the hot anions from pairing. So fast a quench leaves more disorder than a real glass has, and the composition may really crystallise or unmix.", "cell": "Number 2 of 6. One cell's values scatter about the glass's.", "atoms_in_the_cell": {"Al": 32, "O": 63, "Ta": 2, "Zr": 5}, "structure": {"method": "A learned potential's quench, last relaxed in r²SCAN+rVV10 by our DFT code.", "cubic_cell_side_angstrom": 10.335, "positions_angstrom": {"Al": [[0.98, 9.68, 9.99], [0.73, 6.78, 9.32], [4.94, 9.91, 6.1], [3.9, 3.56, 2.68], [8.59, 8.1, 5.03], [10.27, 1.78, 1.08], [0.21, 0.38, 3.29], [8.25, 4.54, 7.42], [7.45, 2.34, 9.43], [4.57, 0.55, 3.57], [10.1, 2.66, 5.54], [10.07, 1.27, 8.61], [7.07, 9.98, 8.35], [0.31, 8.77, 7.04], [7.41, 1.16, 2.14], [6.8, 8.86, 3.26], [8.06, 0.26, 5.78], [4.53, 7.66, 4.42], [9.94, 4.27, 9.99], [3.91, 8.08, 1.89], [2.99, 0.87, 1.44], [3.26, 8.21, 7.45], [2.17, 5.53, 2.07], [3.84, 6.79, 9.76], [9.21, 4.01, 2.87], [4.88, 2.93, 7.55], [0.3, 6.0, 6.31], [5.49, 4.19, 0.05], [1.24, 7.71, 3.95], [6.37, 8.93, 0.27], [7.74, 6.68, 9.66], [3.99, 0.6, 9.23]], "O": [[5.75, 0.08, 9.49], [5.42, 9.39, 4.29], [9.42, 6.07, 10.05], [0.06, 7.13, 7.69], [4.85, 8.05, 0.33], [4.44, 8.17, 6.1], [4.8, 6.0, 4.98], [2.01, 5.86, 5.98], [8.2, 1.03, 8.45], [7.47, 3.96, 3.42], [0.66, 2.52, 9.71], [3.67, 1.86, 2.79], [10.29, 3.59, 4.1], [3.8, 1.96, 0.2], [2.97, 7.81, 3.58], [4.03, 4.93, 9.68], [8.79, 5.57, 2.18], [7.4, 8.47, 9.14], [8.04, 9.73, 4.27], [6.61, 10.04, 6.69], [9.16, 1.22, 2.49], [7.47, 5.94, 8.08], [2.46, 3.92, 1.36], [0.41, 8.12, 0.2], [1.18, 5.04, 9.46], [0.25, 8.94, 3.09], [4.41, 4.52, 7.01], [2.47, 2.96, 5.75], [7.55, 7.51, 0.96], [6.28, 1.44, 3.54], [0.73, 10.06, 8.23], [5.93, 3.12, 8.97], [5.46, 7.45, 2.81], [9.93, 0.43, 10.3], [2.63, 10.19, 10.23], [8.03, 7.54, 3.35], [2.93, 4.86, 3.51], [1.28, 1.01, 1.97], [5.22, 4.33, 1.8], [0.67, 0.97, 4.87], [0.35, 1.99, 7.11], [3.4, 2.08, 8.12], [9.15, 9.33, 6.41], [2.37, 7.5, 8.87], [6.75, 5.39, 0.21], [8.65, 3.58, 8.9], [3.9, 9.85, 2.19], [8.35, 1.99, 5.51], [9.76, 4.52, 6.55], [5.68, 2.0, 6.34], [4.84, 3.55, 4.34], [3.78, 9.99, 7.66], [6.98, 4.34, 6.2], [9.8, 3.49, 1.26], [0.81, 6.44, 2.67], [7.27, 2.21, 0.78], [1.87, 8.87, 6.25], [4.69, 7.14, 8.22], [7.18, 7.38, 5.78], [3.0, 6.72, 1.1], [6.83, 9.84, 1.75], [3.72, 0.55, 5.18], [10.21, 7.24, 5.1]], "Ta": [[3.29, 4.6, 5.41], [6.55, 2.96, 4.88]], "Zr": [[6.78, 5.79, 2.25], [2.13, 0.94, 6.39], [9.52, 7.41, 1.79], [5.86, 6.35, 6.76], [2.56, 3.46, 9.72]]}}, "density": {"method": "The volume that VASP's r²SCAN+rVV10 gave after the learned potential's quench.", "known_error": "It was 4% from the measured density (root mean square) in 45 oxide glasses and dense films.", "g_per_cm3": 4.05}, "thermal_conductivity": {"method": "Calculated by the harmonic theory of Allen and Feldman, in r²SCAN+rVV10 without spin, by our plane-wave PAW DFT code. That relaxed the cell's atoms again at its volume, to 0.003 eV/Å, and found its force constants by perturbation theory, at 500 eV and Γ. They were interpolated to 4×4×4 wavevectors, with the long-ranged forces of the Born charges. A mode's diffusivity sums its couplings to the others by the heat flux, and we gave that sum's delta function a Gaussian's standard deviation of 1.4 meV, which is four spacings of the lower half of the modes. The modes have Bose–Einstein statistics, and the structure is frozen at every temperature. Anharmonicity, the long free paths of sound waves, any electrons' heat and a film's interfaces are left out.", "known_error": "It usually reads low, and it failed its check on films. For about 55 bulk oxide glasses at room temperature, it gave a median 0.8 of the measured value, and 0.65 to 1.1 for eight in ten. About a quarter of those were measured as diffusivities, which we multiplied by our own heat capacities. For 19 oxide and nitride films the median was 0.8 too, but that range was 0.5 to 1.6, and it predicted the changes between one laboratory's films no better than assuming none. In–Zn and In–Ga–Zn oxides read 0.45 to 0.75, and no oxide of Hf or Zr could be checked. Other temperatures are nearly unchecked, and the cold values can be much lower still, as Si₃N₄'s was at 100 K.", "at_300_k_w_per_m_k": 1.32, "along_x_y_and_z_at_300_k_w_per_m_k": [1.26, 1.26, 1.43], "by_temperature_w_per_m_k": {"100 K": 0.493, "150 K": 0.787, "200 K": 1.02, "250 K": 1.19, "300 K": 1.32, "400 K": 1.48, "500 K": 1.58, "600 K": 1.63}}, "dielectric_response": {"method": "Perturbation theory in r²SCAN+rVV10 by our DFT code, on a shifted 2×2×2 mesh, with the ions' part from the harmonic modes at Γ. One soft mode can dominate that part in a cell.", "known_error": "These weren't themselves checked against measurements. In 356 oxide cells both constants were a median 2% above those of a method in VASP, whose static constant erred by about 25% against measured oxides. That one was 1.6 to 1.8 times too high for five of nine films with much La or Zr, and only 0.4 to 0.6 of the four highest measured constants, those of Nb₂O₅, SrTa₂O₆, LaLuO₃ and a bismuth borate.", "electronic_dielectric_constant": 3.28, "static_dielectric_constant": 12.5, "mean_born_charges_e": {"Al": 2.9, "O": -2.03, "Ta": 5.69, "Zr": 4.72}}, "run_times": ["r²SCAN+rVV10 relaxation, perturbation theory with a field and Allen–Feldman sums in our DFT code (102 atoms): 421 s on 16 vCPUs (AMD EPYC)."]}